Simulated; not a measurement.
{"formula": "Li8N2Te", "space_group": "I4_1md", "property": "point defect", "of": {"defect": "Te vacancy"}, "method": {"name": "r²SCAN supercell at one k-point, searched from several starting structures in PBEsol, corrected for its size, and set against HSE06's band edges", "program": "VASP 6.6.1, with our DFT code for the band edges and the permittivity, and pydefect 0.10.1 for the correction", "known_error": "Seven anion vacancies' levels were 0.6 eV from measured ones on average; formation energies were 0.5 eV off for Schottky and Frenkel pairs, nearly all in halides, and a like calculation of neutral oxygen vacancies was 0.8 eV off."}, "notes": ["Charges from +2 to −4 were calculated, in a supercell of 88 atoms whose images lie 10.1 Å apart. There, at one mean-value k-point, away from Γ, VASP relaxed 19 defect structures with PBEsol, and then, with r²SCAN, the best at each charge that the defect held. A relaxation stops, often at its first step in the second functional, once it is predicted to gain under 4 meV more in the first or 8 meV in the second, and that gain is counted. One that runs out of steps may have up to 50 meV left. The size correction (after Kumagai and Oba) uses a static permittivity of 14.9 to 15.2 by axis.", "The remaining notes are on the crystal's structure and ground state.", "The gap in r²SCAN is typically 20 to 30% too narrow, by our tests."], "caution": "Some of these results are doubtful; see the notes after them.", "values": {"host_band_gap_eV": 3.39, "stable_charges": null, "transition_levels": [{"charges": "+2/+1", "above_valence_band_eV": 0.95, "below_conduction_band_eV": 2.44}, {"charges": "+1/0", "above_valence_band_eV": 1.62, "below_conduction_band_eV": 1.76}, {"charges": "0/-1", "above_valence_band_eV": 2.7, "below_conduction_band_eV": 0.69}, {"charges": "-1/-2", "above_valence_band_eV": null, "below_conduction_band_eV": null}], "formation_energy_with_fermi_level_at_valence_band_top_eV": {"+2": -2.0, "+1": -1.05, "0": 0.57, "-1": 3.27, "-2": null}, "formation_energy_with_fermi_level_in_mid_gap_eV": 0.57, "growth_for_these_energies": {"favours_the_defect": "most", "chemical_potentials_from_elements_at_0_K_eV": {"Te": -3.86}, "in_equilibrium_with": ["elemental Li", "solid Li₃N from the Materials Project"]}, "opposite_growth": {"chemical_potentials_from_elements_at_0_K_eV": {"Te": -2.99}, "in_equilibrium_with": ["N₂ gas at 1000 K and 1 bar", "solid Li₂Te from the Materials Project"], "adds_to_formation_energy_eV": 0.87}, "unpaired_electrons": {"+2": 0, "+1": 1, "0": 0, "-1": 1, "-2": 0}, "capture_of_a_carrier": {"charge_before": 1, "captures": "electron", "zero_phonon_line_eV": 1.76, "relaxation_energy_eV": 0.42, "mean_phonon_energy_meV": 57, "huang_rhys_factor": 7.4, "classical_barrier_to_nonradiative_capture_eV": 1.08, "emission_peak_if_radiative_eV": 1.34, "emission_width_at_300_K_eV": 0.41}}, "structure": {"cell": {"a": 7.167, "c": 10.191}, "sites": [["Li", "4a", 0, 0, 0], ["Li", "4a", 0, 0, 0.4178], ["Li", "8b", 0, 0.1542, 0.1845], ["Li", "16c", 0.1861, 0.2456, 0.5476], ["N", "8b", 0, 0.269, 0.3759], ["Te", "4a", 0, 0, 0.7296]], "relaxed_in": "r²SCAN", "starting_structure": "a calculated one from the Materials Project"}, "ground_state": {"method": "r²SCAN", "program": "our DFT code", "energy_above_hull_meV_per_atom": 0, "magnetic_order": "none"}, "notes_on_the_results": {"notes": ["Aligned by the mean electrostatic potential, HSE06's valence-band top lies 0.53 eV below r²SCAN's, and its conduction-band bottom 0.10 eV below r²SCAN's, whose gap is 2.96 eV with the supercell's settings. These values leave out spin–orbit coupling, which narrows the ground state's gap by 0.04 eV. Unless it is said below, a deep level stays put while those edges move, so its depth changes by that edge's shift.", "At a charge of +2, its 12 nearest Li (at first 2.76 to 3.24 Å away) move about 0.15 Å outwards. At a charge of +1, with one unpaired electron, its 12 nearest Li (at first 2.76 to 3.24 Å away) move about 0.05 Å outwards. At a charge of 0, its 12 nearest Li (at first 2.76 to 3.24 Å away) move by under 0.05 Å on average. At a charge of −1, with one unpaired electron, one Li atom nearby moves 2.8 Å, into the empty site, and then has 11 Li at 2.69 to 3.27 Å, while one other Li atom moves 1.6 Å towards the site. At a charge of −3, with three unpaired electrons, one Li atom nearby moves 2.8 Å, into the empty site, and then has 11 Li at 2.65 to 3.20 Å, while one other Li atom moves 1.7 Å towards the site.", "At a charge of +1 the defect can capture an electron from the conduction-band bottom, which frees 1.76 eV. The atoms then move, by 1.2 amu^½ Å in mass-weighted distance, and give 0.42 eV to phonons, so the emission peaks at 1.34 eV. Of that relaxation, 0.22 eV is the correction for the cell's size, mostly for the ions' polarisation beyond it. The motion and its forces are only those within the cell. By the forces that set off that motion, the phonons' mean energy is 57 meV, and so the Huang–Rhys factor is 7.4. That makes the band 0.36 eV wide at half its height in the cold, and 0.41 eV at 300 K. The two states' parabolas cross 1.1 eV up, which is the classical barrier to capture without light. Any error in HSE06's gap passes into these energies. Stiff modes rule the phonons' mean energy, so the Huang–Rhys factor is a lower bound. In our tests in GaN, this method's emission peaks were 0.15 to 0.9 eV too low.", "At a charge of −3 the defect has more electrons than its kind usually holds. The extra electrons may be trapped on the host's atoms beside it, and no run shows whether they would be lower if trapped far away.", "The closed shell at a charge of −2 came out unstable beside a stable open one, from whose structure it wasn't started. So a lower form or spin of it may have been missed, and its energy and levels aren't settled. A charge more negative than −2 would be unusual for this defect, and isn't counted. Whether a charge more negative than −2 is stable isn't known, since that turns on an energy that this method can't give.", "These numbers aren't settled, and are only for information. The charges that came out stable are +2, +1, 0, −1 and −3. With the Fermi level at the valence-band top, the formation energy came out at 6.17 eV at a charge of −2, 8.70 eV at −3 and 12.27 eV at −4. Counted from the valence-band top, the runs put the level (−1/−3) at 2.71 eV.", "N₂ is taken as no richer than at 1000 K and 1 bar, and all else is at 0 K. With the Fermi level less than 1.05 eV above the valence-band top, or less than 0.12 eV below the conduction-band bottom, its energy is below zero, so it would form until it had pushed the Fermi level back.", "Its structure at a charge of −2 isn't described here, and may differ by bonds that are broken or made. Each charge's spin was chosen at a k-point that splits degenerate levels, and in PBEsol unless another came close there, so a higher one may be the true one. At a charge of −1 and −3 it has in effect become Li on Te's site beside a vacancy of Li. No barrier to that change was calculated, so a plain vacancy may persist, with other levels. Only the nearest neighbours are listed, so longer bonds may be left out. HSE06 often makes so wide a gap too narrow, by a few tenths of an eV or, in the widest, by over 2 eV, so levels may lie further from one edge or both than is given, and one just inside the true gap may be missed. The edges' error also passes into the formation energies of charged states, and of those with a shallow or localised carrier."]}, "run_times": {"this_property": ["Our DFT code, r²SCAN single point (22 atoms, 75 k-points): 12 s on 4 vCPUs (AMD EPYC).", "Our DFT code, HSE06 single point with band energies (22 atoms, 75 k-points, bands at 4 k-points): 1.8 min on 16 vCPUs (AMD EPYC).", "Our DFT code, r²SCAN single point with band energies (22 atoms, 75 k-points, bands at 4 k-points): 11 s on 4 vCPUs (AMD EPYC).", "Our DFT code, r²SCAN DFPT Γ-point phonons, permittivity and Born charges with their ground state (22 atoms, 75 k-points, further k-points of its own for the field's response): 39 s on 16 vCPUs (AMD EPYC).", "pydefect, finite-size charge corrections, 23 runs: 2 to 4 s each on 4 vCPUs, summing to 54 s.", "Its runs, timed or not, include those on the perfect crystal, and any on an element, but not those behind its hull of competing phases."]}}